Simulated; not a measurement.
{"formula": "C12H20S6", "space_group": "I4_1/a", "property": "Bader charges", "method": {"name": "r²SCAN+rVV10, with Bader's analysis of the density", "program": "our DFT code", "known_error": "In our tests on over 100 crystals, our DFT code's and VASP's mean charges of an element differed by 0.01 e in the median, and by about 0.3 e at most, in perchlorates, where our DFT code's match a calculation with all the electrons."}, "notes": ["Sites are numbered by element in the order of the structure's list, and are given only where an element's atoms differ by 0.05 e or more.", "A Bader charge is not an oxidation state: in a salt it's usually smaller, and in an alloy it also counts how the atoms share the space.", "Our own script averages the atoms' charges, and gives any maximum of the density on a bond between two like atoms of a non-metal or metalloid to those atoms.", "The remaining notes are on the crystal's structure and ground state.", "In a crystal of molecules, the gap in r²SCAN+rVV10 was typically 35 to 45% narrower than by G₀W₀ in our tests."], "structure": {"origin_choice": 2, "cell": {"a": 8.858, "c": 20.043}, "sites": [["C", "16f", 0.0971, 0.1206, 0.1746], ["C", "16f", 0.1401, 0.4754, 0.5644], ["C", "16f", 0.1792, 0.0091, 0.2209], ["H", "16f", 0.0612, 0.0445, 0.4069], ["H", "16f", 0.0926, 0.4549, 0.7482], ["H", "16f", 0.0757, 0.4128, 0.5272], ["H", "16f", 0.1436, 0.059, 0.6517], ["H", "16f", 0.1742, 0.5002, -0.0044], ["S", "8e", 0, 0.25, 0.0191], ["S", "16f", 0.0336, 0.9912, 0.8752]], "relaxed_in": "r²SCAN+rVV10", "starting_structure": "a measured one from the Crystallography Open Database"}, "values": {"mean_charges_e": {"C": -0.08, "H": 0.03, "S": 0.06}, "charges_of_unlike_sites_e": {"C1": -0.23, "C2": -0.02, "C3": 0.02, "H1": 0.02, "H2": 0.02, "H3": 0.01, "H4": 0.02, "H5": 0.07}, "mean_basin_volumes_Å3": {"C": 8.6, "H": 7.0, "S": 23.9}}, "ground_state": {"method": "r²SCAN+rVV10", "program": "our DFT code", "energy_above_hull_meV_per_atom": 104, "magnetic_order": "none"}, "run_times": {"this_property": ["Our DFT code, r²SCAN+rVV10 single point with Bader charges (76 atoms, 75 k-points): 29 s on 16 vCPUs (Intel Xeon)."]}}